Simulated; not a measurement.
{"series": "A free film of a compound in the phase wurtzite (P6₃mc) with (0001) faces, 6 layers of cations thick, in a 2×2 cell, at its crystal's own lattice, with 2 × (F⁻ added on the polarisation's positive face and H⁺ added on its negative one) in the cell", "what_changes": "the compound", "about": "These values are gathered from the members' own records, and the series may have further members that aren't given here. A pair of members is compared in the methods that have both. The methods disagree on it if two put it in opposite orders, each by more than any stated margin, and it's otherwise too close to tell if one is within that margin. Signs are counted likewise. A percentage is null where the mean size is within the margin. Agreement between methods doesn't show that they're right.", "quantities": [{"quantity": "the film's energy over the compound's usual crystal, against free HF at 0 K, in meV per cation", "methods_and_checks": ["Single points, in VASP unless another code is named, on r²SCAN+rVV10 structures that the learned potential PET-MAD searched, at 0 K with static nuclei. One-shot HSE06 is HSE06's energy and levels on r²SCAN+rVV10's orbitals, without self-consistency. It hasn't been checked against measurements. A search with twice the effort, from another seed, found a lower form, by over 0.02 J/m², in 3 of 34 films with an ending or moved ions that keep their phase. The largest gain was 0.09 J/m², or 8% of their mean surface energy. The records give the forms so found, but a film with no such start may have missed as much."], "members": [{"member": "AlN", "note": "Its faces have over 11 μC/cm² of uncancelled charge. The bare film that its change counts from is only metastable, 0.69 J/m² over one that has left the phase, in r²SCAN+rVV10.", "r²SCAN+rVV10": 163.5, "r²SCAN": 136.6, "PBEsol": 143.2, "LDA": 135.8, "one-shot HSE06": 135.8, "HSE06": 134.8}, {"member": "GaN", "note": "Its faces have over 11 μC/cm² of uncancelled charge. The gap of the film is closed in r²SCAN+rVV10, so electrons may have moved between its faces or into empty states. Its k-mesh is then too coarse, so its energies and the vacuum's step are unsure, and no band edge is given.", "r²SCAN+rVV10": 205.0, "r²SCAN": 172.6, "PBEsol": 167.0, "LDA": 170.6}, {"member": "ZnO", "note": "The bare film that its change counts from is only metastable, 0.14 J/m² over one that has left the phase, in r²SCAN+rVV10.", "r²SCAN+rVV10": 85.6, "r²SCAN": 59.6, "PBEsol": 61.1, "LDA": 69.6, "one-shot HSE06": 50.4}], "agreement": {"margin": 3.0, "all methods": {"on_each_member's_sign": {"agree": 3, "disagree": 0}, "on_each_pair's_order": {"agree": 3, "disagree": 0}}, "r²SCAN against r²SCAN+rVV10": {"on_each_member's_sign": {"agree": 3, "disagree": 0}, "on_each_pair's_order": {"agree": 3, "disagree": 0}, "mean_difference": -28.4, "mean_absolute_difference_as_percent_of_the_mean_size": 18.8, "mean_absolute_difference_in_changes_between_members_as_percent_of_their_mean_size": 5.4}, "PBEsol against r²SCAN+rVV10": {"on_each_member's_sign": {"agree": 3, "disagree": 0}, "on_each_pair's_order": {"agree": 3, "disagree": 0}, "mean_difference": -27.6, "mean_absolute_difference_as_percent_of_the_mean_size": 18.2, "mean_absolute_difference_in_changes_between_members_as_percent_of_their_mean_size": 14.8}, "LDA against r²SCAN+rVV10": {"on_each_member's_sign": {"agree": 3, "disagree": 0}, "on_each_pair's_order": {"agree": 3, "disagree": 0}, "mean_difference": -26.0, "mean_absolute_difference_as_percent_of_the_mean_size": 17.2, "mean_absolute_difference_in_changes_between_members_as_percent_of_their_mean_size": 15.4}, "one-shot HSE06 against r²SCAN+rVV10": {"on_each_member's_sign": {"agree": 2, "disagree": 0}, "on_each_pair's_order": {"agree": 1, "disagree": 0}, "mean_difference": -31.4, "mean_absolute_difference_as_percent_of_the_mean_size": 25.3, "mean_absolute_difference_in_changes_between_members_as_percent_of_their_mean_size": 9.6}}}, {"quantity": "the film's gap, in eV", "methods_and_checks": ["Single points, in VASP unless another code is named, on r²SCAN+rVV10 structures that the learned potential PET-MAD searched, at 0 K with static nuclei. One-shot HSE06 is HSE06's energy and levels on r²SCAN+rVV10's orbitals, without self-consistency. The crystals' ionisation energies in HSE06, one-shot or self-consistent, against 9 from photoemission on oxides and GaN: 7% off on average (our mark is 10%), and 3 are too large in size; the changes between them are 71% off (mark 50%), and 24 of 27 go the right way. This missed our marks. A search with twice the effort, from another seed, found a lower form, by over 0.02 J/m², in 3 of 34 films with an ending or moved ions that keep their phase. The largest gain was 0.09 J/m², or 8% of their mean surface energy. The records give the forms so found, but a film with no such start may have missed as much. With hydrogen on the faces, the levels depend on which of several nearly tied arrangements is lowest. In 33 of our first 94 watered films with several forms, those within 0.1 eV of each other differed by over 0.5 eV in the vacuum's step, and by up to 1.9 eV, or 30% of an ionisation energy. One-shot gaps are wider than self-consistent ones by 10% in TiO2, 32% in CeO2, and within 5% of them in our other compounds that had both."], "members": [{"member": "AlN", "note": "Its faces have over 11 μC/cm² of uncancelled charge. The bare film that its change counts from is only metastable, 0.69 J/m² over one that has left the phase, in r²SCAN+rVV10.", "r²SCAN+rVV10": 1.08, "one-shot HSE06": 1.86, "HSE06": 1.79}, {"member": "GaN", "note": "Its faces have over 11 μC/cm² of uncancelled charge. The gap of the film is closed in r²SCAN+rVV10, so electrons may have moved between its faces or into empty states. Its k-mesh is then too coarse, so its energies and the vacuum's step are unsure, and no band edge is given."}, {"member": "ZnO", "note": "The bare film that its change counts from is only metastable, 0.14 J/m² over one that has left the phase, in r²SCAN+rVV10.", "r²SCAN+rVV10": 1.34, "one-shot HSE06": 2.7}], "agreement": {"margin": 0.05, "all methods": {"on_each_member's_sign": {"agree": 2, "disagree": 0}, "on_each_pair's_order": {"agree": 1, "disagree": 0}}, "one-shot HSE06 against r²SCAN+rVV10": {"on_each_member's_sign": {"agree": 2, "disagree": 0}, "on_each_pair's_order": {"agree": 1, "disagree": 0}, "mean_difference": 1.07, "mean_absolute_difference_as_percent_of_the_mean_size": 88.4, "mean_absolute_difference_in_changes_between_members_as_percent_of_their_mean_size": 223.1}}}, {"quantity": "the energy of the change from the bare film, against free HF at 0 K, in eV for each pair of charges", "methods_and_checks": ["Single points, in VASP unless another code is named, on r²SCAN+rVV10 structures that the learned potential PET-MAD searched, at 0 K with static nuclei. One-shot HSE06 is HSE06's energy and levels on r²SCAN+rVV10's orbitals, without self-consistency. It hasn't been checked against measurements. A search with twice the effort, from another seed, found a lower form, by over 0.02 J/m², in 3 of 34 films with an ending or moved ions that keep their phase. The largest gain was 0.09 J/m², or 8% of their mean surface energy. The records give the forms so found, but a film with no such start may have missed as much."], "members": [{"member": "AlN", "note": "Its faces have over 11 μC/cm² of uncancelled charge. The bare film that its change counts from is only metastable, 0.69 J/m² over one that has left the phase, in r²SCAN+rVV10.", "r²SCAN+rVV10": -6.363, "r²SCAN": -6.329, "PBEsol": -5.794, "LDA": -6.088}, {"member": "GaN", "note": "Its faces have over 11 μC/cm² of uncancelled charge. The gap of the film is closed in r²SCAN+rVV10, so electrons may have moved between its faces or into empty states. Its k-mesh is then too coarse, so its energies and the vacuum's step are unsure, and no band edge is given.", "r²SCAN+rVV10": -5.228, "r²SCAN": -5.157, "PBEsol": -4.759, "LDA": -5.019}, {"member": "ZnO", "note": "The bare film that its change counts from is only metastable, 0.14 J/m² over one that has left the phase, in r²SCAN+rVV10.", "r²SCAN+rVV10": -3.467, "r²SCAN": -3.462, "PBEsol": -3.004, "LDA": -2.917}], "agreement": {"margin": 0.03, "all methods": {"on_each_member's_sign": {"agree": 3, "disagree": 0}, "on_each_pair's_order": {"agree": 3, "disagree": 0}}, "r²SCAN against r²SCAN+rVV10": {"on_each_member's_sign": {"agree": 3, "disagree": 0}, "on_each_pair's_order": {"agree": 3, "disagree": 0}, "mean_difference": 0.0367, "mean_absolute_difference_as_percent_of_the_mean_size": 0.7, "mean_absolute_difference_in_changes_between_members_as_percent_of_their_mean_size": 2.3}, "PBEsol against r²SCAN+rVV10": {"on_each_member's_sign": {"agree": 3, "disagree": 0}, "on_each_pair's_order": {"agree": 3, "disagree": 0}, "mean_difference": 0.5, "mean_absolute_difference_as_percent_of_the_mean_size": 10.0, "mean_absolute_difference_in_changes_between_members_as_percent_of_their_mean_size": 3.7}, "LDA against r²SCAN+rVV10": {"on_each_member's_sign": {"agree": 3, "disagree": 0}, "on_each_pair's_order": {"agree": 3, "disagree": 0}, "mean_difference": 0.345, "mean_absolute_difference_as_percent_of_the_mean_size": 6.9, "mean_absolute_difference_in_changes_between_members_as_percent_of_their_mean_size": 11.8}}}, {"quantity": "the vacuum's level beside the polarisation's negative face, over that beside its positive one, in eV", "methods_and_checks": ["Single points, in VASP unless another code is named, on r²SCAN+rVV10 structures that the learned potential PET-MAD searched, at 0 K with static nuclei. One-shot HSE06 is HSE06's energy and levels on r²SCAN+rVV10's orbitals, without self-consistency. It hasn't been checked against measurements. A search with twice the effort, from another seed, found a lower form, by over 0.02 J/m², in 3 of 34 films with an ending or moved ions that keep their phase. The largest gain was 0.09 J/m², or 8% of their mean surface energy. The records give the forms so found, but a film with no such start may have missed as much. With hydrogen on the faces, the levels depend on which of several nearly tied arrangements is lowest. In 33 of our first 94 watered films with several forms, those within 0.1 eV of each other differed by over 0.5 eV in the vacuum's step, and by up to 1.9 eV, or 30% of an ionisation energy."], "members": [{"member": "AlN", "note": "Its faces have over 11 μC/cm² of uncancelled charge. The bare film that its change counts from is only metastable, 0.69 J/m² over one that has left the phase, in r²SCAN+rVV10.", "r²SCAN+rVV10": -0.48, "r²SCAN": -0.48, "PBEsol": -0.75, "LDA": -0.71}, {"member": "GaN", "note": "Its faces have over 11 μC/cm² of uncancelled charge. The gap of the film is closed in r²SCAN+rVV10, so electrons may have moved between its faces or into empty states. Its k-mesh is then too coarse, so its energies and the vacuum's step are unsure, and no band edge is given.", "r²SCAN+rVV10": 0.89, "r²SCAN": 0.89, "PBEsol": 0.59, "LDA": 0.56}, {"member": "ZnO", "note": "The bare film that its change counts from is only metastable, 0.14 J/m² over one that has left the phase, in r²SCAN+rVV10.", "r²SCAN+rVV10": -2.09, "r²SCAN": -2.1, "PBEsol": -2.14, "LDA": -2.19}], "agreement": {"margin": 0.05, "all methods": {"on_each_member's_sign": {"agree": 3, "disagree": 0}, "on_each_pair's_order": {"agree": 3, "disagree": 0}}, "r²SCAN against r²SCAN+rVV10": {"on_each_member's_sign": {"agree": 3, "disagree": 0}, "on_each_pair's_order": {"agree": 3, "disagree": 0}, "mean_difference": -0.00333, "mean_absolute_difference_as_percent_of_the_mean_size": 0.3, "mean_absolute_difference_in_changes_between_members_as_percent_of_their_mean_size": 0.3}, "PBEsol against r²SCAN+rVV10": {"on_each_member's_sign": {"agree": 3, "disagree": 0}, "on_each_pair's_order": {"agree": 3, "disagree": 0}, "mean_difference": -0.207, "mean_absolute_difference_as_percent_of_the_mean_size": 17.9, "mean_absolute_difference_in_changes_between_members_as_percent_of_their_mean_size": 8.4}, "LDA against r²SCAN+rVV10": {"on_each_member's_sign": {"agree": 3, "disagree": 0}, "on_each_pair's_order": {"agree": 3, "disagree": 0}, "mean_difference": -0.22, "mean_absolute_difference_as_percent_of_the_mean_size": 19.1, "mean_absolute_difference_in_changes_between_members_as_percent_of_their_mean_size": 7.7}}}, {"quantity": "the polar shift in the film's middle, as a percentage of the crystal's", "methods_and_checks": ["Single points, in VASP unless another code is named, on r²SCAN+rVV10 structures that the learned potential PET-MAD searched, at 0 K with static nuclei. One-shot HSE06 is HSE06's energy and levels on r²SCAN+rVV10's orbitals, without self-consistency. It hasn't been checked against measurements. A search with twice the effort, from another seed, found a lower form, by over 0.02 J/m², in 3 of 34 films with an ending or moved ions that keep their phase. The largest gain was 0.09 J/m², or 8% of their mean surface energy. The records give the forms so found, but a film with no such start may have missed as much. With hydrogen on the faces, the levels depend on which of several nearly tied arrangements is lowest. In 33 of our first 94 watered films with several forms, those within 0.1 eV of each other differed by over 0.5 eV in the vacuum's step, and by up to 1.9 eV, or 30% of an ionisation energy."], "members": [{"member": "AlN", "note": "Its faces have over 11 μC/cm² of uncancelled charge. The bare film that its change counts from is only metastable, 0.69 J/m² over one that has left the phase, in r²SCAN+rVV10.", "r²SCAN+rVV10": 78.0}, {"member": "GaN", "note": "Its faces have over 11 μC/cm² of uncancelled charge. The gap of the film is closed in r²SCAN+rVV10, so electrons may have moved between its faces or into empty states. Its k-mesh is then too coarse, so its energies and the vacuum's step are unsure, and no band edge is given.", "r²SCAN+rVV10": 85.0}, {"member": "ZnO", "note": "The bare film that its change counts from is only metastable, 0.14 J/m² over one that has left the phase, in r²SCAN+rVV10.", "r²SCAN+rVV10": 103.0}]}]}